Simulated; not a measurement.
{"formula": "TlSrGeCl5", "space_group": "C2/c", "property": "Bader charges", "method": {"name": "r²SCAN+rVV10, with Bader's analysis of the density", "program": "our DFT code", "known_error": "In our tests on over 100 crystals, our DFT code's and VASP's mean charges of an element differed by 0.01 e in the median, and by about 0.3 e at most, in perchlorates, where our DFT code's match a calculation with all the electrons."}, "notes": ["Sites are numbered by element in the order of the structure's list, and are given only where an element's atoms differ by 0.05 e or more.", "A Bader charge is not an oxidation state: in a salt it's usually smaller, and in an alloy it also counts how the atoms share the space.", "Our own script averages the atoms' charges, and gives any maximum of the density on a bond between two like atoms of a non-metal or metalloid to those atoms.", "The values leave out spin–orbit coupling.", "The remaining notes are on the crystal's structure and ground state.", "Without spin–orbit coupling, the gap in r²SCAN+rVV10 of a halide of Tl or Pb is typically about 10% too narrow.", "With spin–orbit coupling a gap in r²SCAN+rVV10 is usually too narrow, so it needn't be nearer the real one than the gap without."], "values": {"mean_charges_e": {"Tl": 0.76, "Sr": 1.63, "Ge": 1.16, "Cl": -0.71}, "charges_of_unlike_sites_e": {"Cl1": -0.78, "Cl2": -0.66, "Cl3": -0.72}, "mean_basin_volumes_Å3": {"Tl": 32.8, "Sr": 19.2, "Ge": 19.1, "Cl": 33.3}}, "structure": {"cell": {"a": 10.179, "b": 11.256, "c": 9.455, "beta": 112.54}, "sites": [["Tl", "4e", 0, 0.0774, 0.25], ["Sr", "4c", 0.25, 0.25, 0], ["Ge", "4e", 0, 0.4919, 0.25], ["Cl", "4e", 0, 0.8108, 0.25], ["Cl", "8f", 0.016, 0.3463, 0.0776], ["Cl", "8f", 0.2184, 0.0102, 0.0946]], "relaxed_in": "r²SCAN+rVV10", "starting_structure": "a calculated one from the Alexandria database"}, "ground_state": {"method": "r²SCAN+rVV10", "program": "our DFT code", "energy_above_hull_meV_per_atom": 103, "magnetic_order": "none"}, "notes_on_the_results": {"notes": ["The basins leave out 5% of the cell, where the density is under 0.001 electrons per bohr³."]}, "run_times": {"this_property": ["Our DFT code, r²SCAN+rVV10 single point with Bader charges (16 atoms, 96 k-points): 8 s on 16 vCPUs (AMD EPYC)."]}}